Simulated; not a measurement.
{"formula": "SrTe2F10", "space_group": "C2/c", "property": "Seebeck coefficient against doping and temperature", "of": {"carriers": "electrons"}, "method": {"name": "Boltzmann equation at a constant relaxation time, on HSE06's bands with spin–orbit coupling, as our own script fitted them to its levels and r²SCAN's", "program": "The DFT code and BoltzTraP2 26.3.1", "known_error": "In our only tests with gaps over 1 eV in r²SCAN, on three oxides and TiCoSb, whose gaps reach 2.2 eV, it fell short of all 14 measured coefficients, typically by a third."}, "notes": ["BoltzTraP2 interpolated the bands from 250 k-points that symmetry leaves distinct, and misses further points near the edges by about 2 meV.", "Each mass is that of one parabolic band with as many electrons and the same conductivity or Seebeck coefficient.", "The values without an axis are for grains of all orientations side by side. In so low a symmetry the axes are the conductivity's principal ones, which are found anew at each doping and temperature.", "While one sign of carrier conducts, the coefficient depends on how the relaxation time changes with energy, and not on its length. The second set of values has scattering in proportion to the density of states, which in doped crystals missed measurements by more, nearly always falling short, and sometimes had the wrong sign.", "The highest power factor is sought among the dopings of 10¹⁷ to 10²¹ per cm³ that give the coefficient the carriers' own sign, and leave the Fermi level within 0.5 eV of the gap.", "Doping only moves the Fermi level in the static crystal's bands, which is crude at 10²¹ per cm³. Phonon drag and polarons are left out, and whether the crystal can be so doped or so heated isn't calculated.", "The remaining notes are on the crystal's structure and ground state.", "The gap of a halide in r²SCAN+rVV10 is typically 25 to 35% too narrow, by our tests."], "values": {"net_doping_per_cm3": [1e+18, 1e+19, 1e+20, 1e+21], "seebeck_coefficient_microvolt_per_K": {"300 K": [-589, -391, -200, -44], "600 K": [-667, -469, -273, -90], "900 K": [-712, -514, -316, -126]}, "seebeck_coefficient_with_scattering_by_density_of_states_microvolt_per_K": {"300 K": [-531, -334, -147, 9], "600 K": [-612, -414, -218, -38], "900 K": [-662, -463, -266, -77]}, "seebeck_coefficient_by_axis_microvolt_per_K": {"best conducting": {"300 K": [-594, -397, -205, -46], "600 K": [-675, -477, -281, -104], "900 K": [-725, -527, -330, -144]}, "second": {"300 K": [-591, -393, -204, -55], "600 K": [-671, -473, -276, -89], "900 K": [-709, -510, -312, -116]}, "third": {"300 K": [-575, -377, -185, -10], "600 K": [-642, -443, -246, -54], "900 K": [-684, -486, -288, -97]}}, "conductivity_over_relaxation_time_1e18_per_ohm_m_s": {"300 K": [0.019, 0.19, 1.8, 11], "600 K": [0.013, 0.13, 1.3, 8.6], "900 K": [0.0091, 0.091, 0.88, 6.7]}, "conductivity_over_relaxation_time_by_axis_1e18_per_ohm_m_s": {"best conducting": {"300 K": [0.023, 0.23, 2.3, 15], "600 K": [0.017, 0.17, 1.6, 12], "900 K": [0.012, 0.12, 1.2, 9.5]}, "second": {"300 K": [0.021, 0.21, 2.0, 14], "600 K": [0.015, 0.15, 1.4, 10], "900 K": [0.01, 0.1, 1.0, 7.6]}, "third": {"300 K": [0.013, 0.13, 1.2, 5.3], "600 K": [0.0075, 0.074, 0.7, 3.8], "900 K": [0.0046, 0.045, 0.43, 2.8]}}, "fermi_level_above_the_conduction_band_bottom_eV": {"300 K": [-0.11, -0.05, 0.01, 0.13], "600 K": [-0.29, -0.17, -0.05, 0.11], "900 K": [-0.5, -0.32, -0.14, 0.07]}, "conductivity_mass_in_electron_masses": {"300 K": [1.5, 1.5, 1.6, 2.5], "600 K": [2.1, 2.2, 2.2, 3.3], "900 K": [3.1, 3.1, 3.2, 4.2]}, "seebeck_mass_in_electron_masses": {"300 K": [2.1, 2.1, 2.1, 1.5], "600 K": [1.9, 1.9, 1.9, 1.6], "900 K": [1.8, 1.8, 1.8, 1.6]}, "highest_power_factor_over_relaxation_time_1e10_W_per_m_K2_s": {"300 K": 7.6, "600 K": 11, "900 K": 13}, "doping_at_that_power_factor_per_cm3": {"300 K": 2e+20, "600 K": 3e+20, "900 K": 4e+20}, "seebeck_coefficient_at_that_power_factor_microvolt_per_K": {"300 K": -162, "600 K": -184, "900 K": -191}, "gap_of_these_bands_eV": 6.46}, "structure": {"cell": {"a": 16.938, "b": 4.642, "c": 9.758, "beta": 110.91}, "sites": [["Sr", "4e", 0, 0.0509, 0.25], ["Te", "8f", 0.1578, 0.4648, 0.5598], ["F", "8f", 0.0587, 0.251, 0.5502], ["F", "8f", 0.0692, 0.4181, 0.8636], ["F", "8f", 0.1055, 0.2657, 0.1567], ["F", "8f", 0.1653, 0.1006, 0.4532], ["F", "8f", 0.2019, 0.2629, 0.7459]], "relaxed_in": "r²SCAN+rVV10", "starting_structure": "a calculated one from the Open Quantum Materials Database"}, "ground_state": {"method": "r²SCAN+rVV10", "program": "dft", "energy_above_hull_meV_per_atom": 0, "magnetic_order": "none"}, "notes_on_the_results": {"notes": ["The bands are r²SCAN's, corrected by a fit to HSE06's own levels at 36 k-points. Near the edges the fit misses a point that is left out of it by about 2 meV, on average.", "The bands have a gap of 6.46 eV, against a gap of 5.54 eV in r²SCAN with spin–orbit coupling.", "Within 0.3 eV of their bottom, the conduction bands have minima at a point near k = (1, 0.36, 0) (2 valleys) and at the zone-boundary point k = (0.5, 0.5, 0) (one valley, 0.22 eV higher). Here k is in the reciprocal axes of the conventional cell. Valleys with a barrier of under 15 meV between them count as one."]}, "run_times": {"this_property": ["r²SCAN single point (26 atoms, 36 k-points): 19 s on 4 vCPUs (AMD EPYC).", "r²SCAN single point (26 atoms, 108 k-points): 11 s on 16 vCPUs (AMD EPYC).", "r²SCAN single point with band energies, 3 runs (26 atoms, 36 k-points): from 8 s (bands at 15 k-points) to 17 s (bands at 33 k-points) on 16 vCPUs (AMD EPYC), summing to 38 s.", "r²SCAN+SOC single point with band energies, 7 runs (26 atoms, 36 k-points): from 21 s (bands at 6 k-points) to 2.8 min (bands at 65 k-points) on 16 vCPUs (Intel Xeon), summing to 8.8 min.", "Gaussian-process model of a hybrid's correction to the bands, 3 runs: 1 to 2 s each on 4 vCPUs (AMD EPYC), summing to 5 s.", "HSE06+SOC single point with band energies, 5 runs (26 atoms, 12 k-points, bands at 6 k-points, light settings): 2.1 to 2.9 min each on 32 vCPUs (Intel Xeon), summing to 13 min.", "BoltzTraP2, band interpolation and Boltzmann transport (26 atoms, 10 bands, 250 irreducible k-points): 4 s on 4 vCPUs (AMD EPYC).", "BoltzTraP2, band interpolation and search for valleys (26 atoms, 10 bands, 250 irreducible k-points): 2 s on 4 vCPUs (AMD EPYC).", "Together these used 9.3 vCPU-hours."]}}